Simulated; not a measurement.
{"formula": "BaPdZnAl", "space_group": "R3m", "property": "relaxed structure and formation energy", "method": {"name": "r²SCAN", "program": "dft", "known_error": "On alloys and other crystals with few anions or none in our tests, it missed measured formation enthalpies by 0.05 eV per atom and volumes by 1.5% on average. Its competing phases and elements may have used any of our builds. Put on one zero, their energies agreed within 0.13 meV per atom in nine of ten, but about one magnetic run in fifty ended in another state."}, "notes": ["A learned potential took the relaxation's first steps, and DFT finished it. No distortion of lower symmetry was looked for, except any that an order of spins or orbitals brings, so the crystal may be unstable against one.", "The hull is built from a list of measured and predicted phases of these elements, in the same method. Most of those were relaxed by a learned potential and then loosely by DFT, which in a few left the potential's cell as it was.", "In our tests the cohesive energies of 22 transition metals missed by 0.4 eV per atom on average, and a compound carries its elements' errors in proportion.", "The states at the Fermi level are averaged over about 0.1 eV.", "Our list of phases has no other structure of this formula, so none was compared."], "structure": {"cell": {"a": 4.393, "c": 17.871}, "sites": [["Ba", "3a", 0, 0, 0], ["Pd", "3a", 0, 0, 0.4921], ["Zn", "3a", 0, 0, 0.1894], ["Al", "3a", 0, 0, 0.8087]], "relaxed_in": "r²SCAN", "before_relaxation": {"source": "a calculated one from the Alexandria database", "space_group": "R3m", "cell": {"a": 4.426, "c": 17.894}, "sites": [["Ba", "3a", 0, 0, 0], ["Pd", "3a", 0, 0, 0.4923], ["Zn", "3a", 0, 0, 0.1916], ["Al", "3a", 0, 0, 0.8069]]}}, "values": {"formation_energy_eV_per_atom": -0.518, "energy_above_hull_meV_per_atom": 52, "cohesive_energy_eV_per_atom": 3.32, "band_gap_eV": 0.0, "states_at_fermi_level_per_eV_per_atom": 0.65, "unenhanced_sommerfeld_coefficient_mJ_per_K2_per_mol_of_atoms": 1.53, "density_g_per_cm3": 5.61, "volume_Å3_per_atom": 24.88, "magnetic_order": "none", "dimensions_of_bonding": 3, "is_polar": true, "nearest_neighbours_Å": {"Pd–Al": 2.55, "Pd–Zn": 2.59, "Ba–Zn": 3.39}, "neighbours": {"Ba": "4 Zn (1 at 3.39 and 3 at 3.61 Å), 4 Al (1 at 3.42 and 3 at 3.59 Å), 6 Pd (3 at 3.81 and 3 at 4.02 Å) and 6 Ba at 4.39 Å", "Pd": "3 Al at 2.55 Å, 3 Zn at 2.59 Å and 6 Ba (3 at 3.81 and 3 at 4.02 Å)", "Zn": "3 Pd at 2.59 Å, 3 Al at 2.67 Å and 4 Ba (1 at 3.39 and 3 at 3.61 Å)", "Al": "3 Pd at 2.55 Å, 3 Zn at 2.67 Å and 4 Ba (1 at 3.42 and 3 at 3.59 Å)"}, "lowest_mixture_of_other_formulas": [{"formula": "BaPd2Al3", "space_group": "Cmcm", "share_of_atoms": 0.429, "formation_energy_eV_per_atom": -0.74, "structure_is_from": "OQMD"}, {"formula": "Ba2PdZn", "space_group": "R3m", "share_of_atoms": 0.286, "formation_energy_eV_per_atom": -0.456, "structure_is_from": "OQMD"}, {"formula": "BaZn5", "space_group": "Cmcm", "share_of_atoms": 0.214, "formation_energy_eV_per_atom": -0.26, "structure_is_from": "the Materials Project"}, {"formula": "PdAl", "space_group": "P2_13", "share_of_atoms": 0.071, "formation_energy_eV_per_atom": -0.926, "structure_is_from": "the Materials Project"}], "energy_above_that_mixture_meV_per_atom": 52}, "notes_on_the_results": {"notes": ["The formation energy is relative to bcc Ba, fcc Pd (ferromagnetic in r²SCAN, unlike the real metal; the moments lower that metal by about 10 meV per Pd atom), hcp Zn and fcc Al.", "No lower state came from starting with parallel spins."]}, "run_times": {"relaxation_and_ground_state": ["The learned potential PET-MAD, first guess at the structure, which DFT may not use (4 atoms): 10 s on 4 vCPUs (Intel Xeon).", "r²SCAN single point, 4 runs (4 atoms): from 5 s (320 k-points, light settings) to 30 s (320 k-points, spin-polarised, light settings) on 4 vCPUs (Intel Xeon), summing to 53 s.", "r²SCAN relaxation (4 atoms, 500 k-points, 5 steps): 13 s on 4 vCPUs (AMD EPYC).", "r²SCAN relaxation (4 atoms, 2,560 k-points, 5 steps): 15 s on 16 vCPUs (AMD EPYC).", "r²SCAN single point with band energies (4 atoms, 500 k-points, bands at 278 k-points): 21 s on 4 vCPUs (Intel Xeon).", "Together these used 10 vCPU-minutes."]}}